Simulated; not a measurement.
{"formula": "Y6PN2S2", "space_group": "C2/m", "property": "Bader charges", "method": {"name": "r²SCAN, with Bader's analysis of the density", "program": "our DFT code", "known_error": "In our tests on over 100 crystals, our DFT code's and VASP's mean charges of an element differed by 0.01 e in the median, and by about 0.3 e at most, in perchlorates, where our DFT code's match a calculation with all the electrons."}, "notes": ["A Bader charge is not an oxidation state: in a salt it's usually smaller, and in an alloy it also counts how the atoms share the space.", "Our own script averages the atoms' charges, and gives any maximum of the density on a bond between two like atoms of a non-metal or metalloid to those atoms.", "Electrons between the atoms, as in an electride, count as an atom's unless the density has a maximum there."], "structure": {"cell": {"a": 6.422, "b": 11.212, "c": 6.507, "beta": 109.07}, "sites": [["Y", "4i", 0.2219, 0, 0.7177], ["Y", "8j", 0.2443, 0.1762, 0.2767], ["P", "2a", 0, 0, 0], ["N", "4h", 0, 0.1659, 0.5], ["S", "4g", 0, 0.3387, 0]], "relaxed_in": "r²SCAN", "starting_structure": "a calculated one from the Alexandria database"}, "values": {"mean_charges_e": {"Y": 1.57, "P": -2.03, "N": -2.07, "S": -1.61}, "mean_basin_volumes_Å3": {"Y": 17.5, "P": 29.0, "N": 17.9, "S": 25.9}}, "ground_state": {"method": "r²SCAN", "program": "our DFT code", "energy_above_hull_meV_per_atom": 82, "magnetic_order": "none"}, "run_times": {"this_property": ["Our DFT code, r²SCAN single point with Bader charges (11 atoms, 448 k-points): 15 s on 16 vCPUs (Intel Xeon)."]}}